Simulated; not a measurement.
{"formula": "BaYCuFeO5", "space_group": "P4mm", "property": "dielectric response", "method": {"name": "PBEsol+U (U = 7 eV on Cu and 3.5 eV on Fe) perturbation theory, at 0 K, in its magnetic order", "program": "dft", "known_error": "In our tests of PBEsol on magnetic insulators, nearly all with a U, the electronic permittivity was typically 17% above the measured one (17 crystals, whose mean errors ran from 5 to 40%), and the static one typically 15% off, mostly too high, and at worst by about 43% (19, many measured at room temperature)."}, "notes": ["The indices and the reflectance, at normal incidence, hold well below the gap and above the vibrations, and the polarisability is by Clausius and Mossotti's relation. A single permittivity is a mean over directions, and the single index and the reflectance follow from the mean electronic permittivity. The principal indices are listed lowest first, and the birefringence is their spread.", "Tensors have x along a and y in the plane of a and b, and a Born tensor is that of the atom at its site's listed position, with a row for each direction of the field. An element's sites are numbered in the structure's order.", "The listed frequencies are harmonic, at Γ and transverse, with each degenerate set given once. Stability away from Γ wasn't calculated.", "The static permittivity is for a cell that keeps its shape, so it leaves out any part from a piezoelectric strain.", "The remaining notes are on the crystal's structure and ground state.", "r²SCAN+U can choose the wrong magnetic order, or give one to a crystal that really has none."], "caution": "Some of these results are doubtful; see the notes after them.", "structure": {"cell": {"a": 3.859, "c": 7.781}, "sites": [["Ba", "1a", 0, 0, 0], ["Y", "1a", 0, 0, 0.4673], ["Cu", "1b", 0.5, 0.5, 0.2576], ["Fe", "1b", 0.5, 0.5, 0.711], ["O", "1b", 0.5, 0.5, 0.9489], ["O", "2c", 0.5, 0, 0.2803], ["O", "2c", 0.5, 0, 0.6439]], "relaxed_in": "r²SCAN+U (U = 2.5 eV on Fe)", "starting_structure": "a calculated one from the Materials Project"}, "values": {"static_permittivity": 21.0, "electronic_permittivity": 6.57, "ionic_permittivity": 14.4, "refractive_index": 2.56, "principal_refractive_indices": [2.292, 2.688, 2.688], "birefringence": 0.396, "reflectance_below_the_gap": 0.192, "electronic_polarisability_Å3_per_formula_unit": 17.7, "static_permittivity_tensor": [[20.7, 0, 0], [0, 20.7, 0], [0, 0, 21.6]], "electronic_permittivity_tensor": [[7.22, 0, 0], [0, 7.22, 0], [0, 0, 5.25]], "born_charges_e": [{"site": "Ba", "mean": 2.83, "tensor": [[2.89, 0, 0], [0, 2.89, 0], [0, 0, 2.71]]}, {"site": "Y", "mean": 3.96, "tensor": [[3.75, 0, 0], [0, 3.75, 0], [0, 0, 4.37]]}, {"site": "Cu", "mean": 2.0, "tensor": [[2.44, 0, 0], [0, 2.44, 0], [0, 0, 1.13]]}, {"site": "Fe", "mean": 3.16, "tensor": [[3.61, 0, 0], [0, 3.61, 0], [0, 0, 2.27]]}, {"site": "O1", "mean": -2.27, "tensor": [[-1.96, 0, 0], [0, -1.96, 0], [0, 0, -2.88]]}, {"site": "O2", "mean": -2.35, "tensor": [[-2.06, 0, 0], [0, -2.98, 0], [0, 0, -2.0]]}, {"site": "O3", "mean": -2.5, "tensor": [[-2.32, 0, 0], [0, -3.37, 0], [0, 0, -1.8]]}], "infrared_active_frequencies_cm-1": [89, 110, 134, 152, 178, 228, 245, 306, 312, 337, 452, 521, 585, 631], "permittivity_that_each_adds": [1.09, 2.67, 0.07, 0.95, 2.06, 0.24, 0.62, 4.4, 1.45, 0.01, 0.02, 0.28, 0.48, 0.12], "other_optical_frequencies_cm-1": [164, 334], "highest_polar_longitudinal_frequency_cm-1": 662}, "measured": ["Measured on BaYFeCuO5 (alloy, P4/mmm): highest zone-centre phonon 675 cm⁻¹ (300 K, Raman)."], "ground_state": {"method": "r²SCAN+U", "program": "dft", "energy_above_hull_meV_per_atom": 0, "magnetic_order": "antiferromagnetic"}, "notes_on_the_results": {"notes": ["Perturbation theory here doesn't take r²SCAN+U with spin, so the crystal was relaxed again in PBEsol+U, with a U of 7 eV on Cu and 3.5 eV on Fe. These results are for that crystal, and the structure that is given is the one from which it began. The new cell is 1.6% smaller, and its gap on the k-mesh is 0.85 eV.", "Of the 14.4 that the ions add to the mean permittivity, 4.40 comes from the vibration at 306 cm⁻¹ (kinetic energy 76% O and 17% Fe), 2.67 from that at 110 cm⁻¹ (63% Ba, 17% O and 14% Cu) and 2.06 from that at 178 cm⁻¹ (51% Y, 23% Fe, 12% O and 10% Cu). The lowest vibration that adds 0.1 or more is at 89 cm⁻¹ (62% Ba and 24% Y), and adds 1.09. The polar vibrations' mean frequency, weighted by what each adds and taken over inverse squares, is 163 cm⁻¹.", "The lowest optical vibration's kinetic energy is 62% Ba and 24% Y, and the highest one's 83% O and 16% Fe.", "With so narrow a gap the electronic permittivity can be far off.", "Whether it has a gap depends on its magnetic state, since it is a metal in at least one other that was tried.", "The remaining notes are on the crystal's structure and ground state.", "The crystal has moments on Cu, which has no U, and in our tests on such compounds the gap in r²SCAN+U was typically a third of HSE06's."]}, "run_times": {"this_property": ["PBEsol+U single point, 6 runs (18 atoms, spin-polarised): from 14 s (32 k-points, light settings) to 86 s (256 k-points) on 4 vCPUs (Intel Xeon), summing to 3.7 min.", "PBEsol+U search for the lowest filling of the orbitals, 2 runs (18 atoms, 16 k-points, spin-polarised, light settings): 12 to 26 s each on 4 vCPUs (Intel Xeon).", "PBEsol+U relaxation (18 atoms, 100 k-points, spin-polarised, 10 steps): 46 s on 16 vCPUs (AMD EPYC).", "PBEsol+U single point with band energies (18 atoms, 200 k-points, bands at 62 k-points, spin-polarised): 18 s on 16 vCPUs (AMD EPYC).", "PBEsol+U single point with band energies (18 atoms, 200 k-points, bands at 17 k-points, spin-polarised): 62 s on 4 vCPUs (Intel Xeon).", "PBEsol+U DFPT Γ-point phonons, permittivity and Born charges with their ground state (18 atoms, 100 k-points, 240-point k-mesh for the field's response in a reduced basis, spin-polarised): 14 min on 16 vCPUs (AMD EPYC).", "Together these used 4.4 vCPU-hours."]}}